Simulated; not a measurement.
{"formula": "Sb3SeBr4Cl3", "space_group": "P3m1", "property": "effective masses", "method": {"name": "r²SCAN+rVV10 without spin–orbit coupling or phonons, as the bare bands' conductivity masses, averaged over each edge's carriers at 300 K", "program": "The DFT code and BoltzTraP2 26.3.1", "known_error": "We have no test on bands as narrow as its holes', whose masses depend strongly on the functional, and whose real carriers often hop as small polarons, while in our tests the electrons' masses of 12 semiconductors were 8% off HSE06's."}, "notes": ["A carrier's mass is the harmonic mean over directions.", "The distance to the next band is the least at one k-point, among the states within 0.1 eV of the edge.", "Spin–orbit coupling on its heavy atoms can change the masses markedly.", "The remaining notes are on the crystal's structure and ground state.", "The gap of a halide in r²SCAN+rVV10 is typically 25 to 35% too narrow, by our tests.", "With spin–orbit coupling a gap in r²SCAN+rVV10 is usually too narrow, so it needn't be nearer the real one than the gap without."], "structure": {"cell": {"a": 7.948, "c": 6.275}, "sites": [["Sb", "3d", 0.1617, 0.8383, 0], ["Se", "1a", 0, 0, 0.2565], ["Br", "1b", "1/3", "2/3", 0.7028], ["Br", "3d", 0.5049, 0.4951, 0.2492], ["Cl", "3d", 0.8428, 0.1572, 0.7562]], "relaxed_in": "r²SCAN+rVV10", "starting_structure": "a calculated one from the Open Quantum Materials Database"}, "values": {"electron_mass_mₑ": 0.5, "electron_masses_by_direction_mₑ": {"in the ab plane": 0.34, "along c": 5.9}, "electron_density_of_states_mass_mₑ": 0.78, "effective_density_of_conduction_states_at_300_K_per_cm3": 1.7e+19, "conduction_bottom_at": "A", "distance_to_the_next_conduction_band_eV": 0.41, "hole_mass_mₑ": 3.3, "hole_masses_by_direction_mₑ": {"in the ab plane": 2.4, "along c": 19}, "hole_density_of_states_mass_mₑ": 8.6, "effective_density_of_valence_states_at_300_K_per_cm3": 6.3e+20, "valence_top_at": "K", "distance_to_the_next_valence_band_eV": 0.19}, "ground_state": {"method": "r²SCAN+rVV10", "program": "dft", "energy_above_hull_meV_per_atom": 58, "magnetic_order": "none"}, "run_times": {"this_property": ["r²SCAN+rVV10 single point with band energies, 2 runs (11 atoms, 36 k-points): 6 s (bands at 1 k-point) and 29 s (bands at 27 k-points) on 4 vCPUs (Intel Xeon).", "r²SCAN+rVV10 single point with band energies, 4 runs (11 atoms, 36 k-points): from 27 s (bands at 320 k-points) to 43 s (bands at 171 k-points) on 16 vCPUs (Intel Xeon), summing to 2.1 min.", "BoltzTraP2, band interpolation and Boltzmann transport (11 atoms, 4 bands, 293 irreducible k-points): 5 s on 4 vCPUs (AMD EPYC).", "Together these used 37 vCPU-minutes."]}}